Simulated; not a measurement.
{"reaction": "[PbEt2]2 → 2 PbEt2", "what": "Splitting the dimer of diethyllead, in the gas", "ligands": {"Et": "ethyl"}, "about": "Each species is calculated as one uncharged molecule in vacuum, in its lowest form found, whatever its form in a real solid, liquid or vapour. Molecules are chosen to fill series, and some have never been made.", "series": ["Splitting the dimer of MEt2, in the gas", "Splitting the dimer of PbZ2, in the gas"], "method": {"program": "The DFT code, in Gaussian basis sets, with all electrons and scalar relativity (X2C).", "structures": "Shapes, conformers and spins were searched with the learned potential OrbMol-v2. The lowest few of each spin were then relaxed in PBE0-D3(BJ), which also gave the harmonic vibrations. That used x2c-TZVPPall on C and H, and the energies' basis on other atoms.", "energies": "Single points on those structures, each with a search for lower electronic states, in x2c-TZVPPall (quadruple zeta from K on) with added diffuse functions, and with no counterpoise correction. Open shells are unrestricted, and so is a singlet where that lowers it. Each species has the spin that is lowest in ωB97M-V, which is the main method. ωB97M(2) is a double hybrid.", "CCSD(T)": "On restricted Hartree–Fock orbitals, in x2c-TZVPPall, plus MP2's change on going to x2c-QZVPPall with added diffuse functions. Hf to Hg instead have cc-pwCVTZ-PP and cc-pwCVQZ-PP, with core potentials. The valence is correlated, with any shells just under it, and the rest is frozen. It isn't extrapolated to a complete basis.", "thermal_terms": "An ideal gas at 1 bar, of rigid rotors with PBE0-D3(BJ)'s unscaled harmonic vibrations. The entropy of modes under about 100 cm⁻¹ is damped by Grimme's formula. Only one conformer counts, so entropies and free energies of floppy molecules are rough. All the methods share these terms, and the spin–orbit shift.", "charges_and_bond_orders": "Intrinsic charges and spin populations come from the DFT code's own form of intrinsic atomic orbitals, and bond orders are Wiberg–Mayer indices in similar orbitals.", "spin_orbit_coupling": "Its shift is that of self-consistent two-component PBE0, in a triple-zeta basis with spin–orbit core potentials on heavy atoms. A light degenerate radical has its first-order lowering instead, and a free F, Cl or Br atom has its hydride's shift plus that lowering (an atom's from the DFT code's built-in PBE atom)."}, "check_against_measurements": "This reaction counts as unchecked, as the check had too few cases like it. On 20 measured enthalpies of splitting dimers (halides of Li, Na, K, Al, Ga, In, Sn and Fe, and Al2Me6), ωB97M-V is off by a mean of 5 kJ/mol (3.1%), and passes the marks that were set beforehand.", "check_of_the_search": "Of 139 random reactions that were searched again, with 2.5 times the effort and other random starts, 0 of 263 species and 2 of 32 saddles came out over 4 kJ/mol lower. The largest fall in a barrier was 41 kJ/mol (13%). The reaction enthalpies moved by a mean of 0.1 kJ/mol (0.04%). That leaves out 1 whose repeat hadn't ended.", "products_less_reactants": {"enthalpy_at_298_K_kJ_per_mol": {"ωB97M-V": 36.0, "PBE0-D3(BJ)": 41.4, "r²SCAN-D4": 50.4, "ωB97M(2)": 41.3, "CCSD(T)": 43.1}, "agreement": "The 5 values agree on its sign. They span 14 kJ/mol, or 40% of ωB97M-V's.", "its_parts_kJ_per_mol": {"ωB97M-V electronic energy": 62.9, "spin–orbit shift": -19.8, "PBE0-D3(BJ) zero-point energy": -7.0, "heating to 298 K": -0.1}, "PBE0-D3(BJ)_entropy_at_298_K_J_per_mol_K": 185, "ωB97M-V_Gibbs_energy_at_1_bar_kJ_per_mol": {"298 K": -19, "500 K": -57, "700 K": -94}, "D3(BJ)_dispersion's_part_of_PBE0's_value_kJ_per_mol": 29.8}, "ceilings_on_the_rate": {"method": "A rough ceiling, as no path was searched: the equilibrium constant, times the rate at which the two products would rejoin if every collision of hard spheres 5 Å across did so, and at most kT/h. A barrier to rejoining, a change of spin or the need to line up makes the real rate lower, perhaps by powers of ten. It's the forward rate alone, in the high-pressure limit, so a small molecule at a reactor's pressure can be far slower, and a surface far faster. The rates aren't checked against measurements, and an error of 10 kJ/mol changes one 8-fold at 300 °C. The methods share their entropies, whose error can be tenfold too, and isn't in the spread.", "200 °C": "In every method it's at the cap that kT/h sets, 10^13.0 per s, so the energies don't limit it.", "300 °C": "In every method it's at the cap that kT/h sets, 10^13.1 per s, so the energies don't limit it.", "400 °C": "In every method it's at the cap that kT/h sets, 10^13.1 per s, so the energies don't limit it."}, "species": [{"species": "[PbEt2]2", "name": "diethyllead dimer", "formula": "C8H20Pb2", "spin": "singlet", "starts_relaxed": {"by the learned potential": 64, "by DFT, until clearly higher": 4}, "in_PBE0-D3(BJ)": {"bonds_to_the_centre": [{"ligand": "Et", "count": 1, "distances_Å": {"Pb–C": 2.302}, "bond_order": 0.89, "relaxed_force_constant_N_per_m": 142, "ligand's_intrinsic_charge_e": -0.28}, {"ligand": "Et", "count": 1, "binds": "bridging", "distances_Å": {"Pb–C": [2.567, 2.594]}, "sum_of_those_bonds'_orders": 0.93, "ligand's_intrinsic_charge_e": -0.22}, {"ligand": "Et", "count": 1, "distances_Å": {"Pb–C": 2.319}, "bond_order": 0.88, "relaxed_force_constant_N_per_m": 134, "ligand's_intrinsic_charge_e": -0.29}, {"ligand": "Et", "count": 1, "binds": "bridging", "distances_Å": {"Pb–C": [2.535, 2.626]}, "sum_of_those_bonds'_orders": 0.93, "ligand's_intrinsic_charge_e": -0.22}], "angles_degrees": {"C–Pb–C": [87, 89, 101]}, "distance_between_the_centres_Å": 3.104, "bond_order_between_the_centres": 0.28, "centre's_charge_e": {"intrinsic": 0.52, "Bader": 0.76}, "dipole_moment_D": 0.19, "highest_filled_level_eV": -5.62, "orbital_gap_eV": 4.94, "zero_point_energy_kJ_per_mol": 673.7, "entropy_at_298_K_J_per_mol_K": 597, "strongest_harmonic_infrared_bands_[cm⁻¹,km/mol]": [[573, 103], [3015, 137], [3025, 100], [3070, 72], [3111, 79]], "atoms_Å": "Pb 0.000 0.000 0.000; C 2.277 -2.195 -0.354; C 0.827 -2.146 0.099; H 2.926 -1.590 0.286; H 2.684 -3.211 -0.340; H 2.399 -1.819 -1.375; H 0.715 -2.514 1.121; H 0.197 -2.767 -0.544; C 1.467 1.802 2.789; C 1.153 0.402 2.288; H 1.340 2.547 2.001; H 0.819 2.109 3.615; H 2.497 1.879 3.150; H 1.256 -0.356 3.068; H 1.914 0.106 1.554; Pb -1.367 0.317 2.769; C -3.135 2.536 1.212; C -1.807 2.438 1.941; H -3.120 1.969 0.277; H -3.393 3.569 0.954; H -3.966 2.147 1.809; H -0.986 2.768 1.303; H -1.801 3.080 2.827; C -2.482 -2.361 1.197; C -2.339 -0.909 0.775; H -2.619 -2.458 2.276; H -1.602 -2.948 0.935; H -3.344 -2.835 0.716; H -2.342 -0.837 -0.323; H -3.223 -0.319 1.042"}}, {"species": "PbEt2", "name": "diethyllead", "formula": "C4H10Pb", "spin": "singlet", "spins_tried": ["singlet", "triplet"], "starts_relaxed": {"by the learned potential": 38, "by DFT, until clearly higher": 5}, "in_PBE0-D3(BJ)": {"bonds_to_the_centre": [{"ligand": "Et", "count": 2, "distances_Å": {"Pb–C": 2.288}, "bond_order": 0.91, "relaxed_force_constant_N_per_m": 150, "ligand's_intrinsic_charge_e": -0.29}], "angles_degrees": {"C–Pb–C": [91]}, "centre's_charge_e": {"intrinsic": 0.58, "Bader": 0.75}, "dipole_moment_D": 0.19, "highest_filled_level_eV": -5.75, "orbital_gap_eV": 3.5, "zero_point_energy_kJ_per_mol": 333.3, "entropy_at_298_K_J_per_mol_K": 391, "strongest_harmonic_infrared_bands_[cm⁻¹,km/mol]": [[417, 38], [445, 41], [3018, 158], [3076, 71], [3101, 106]], "atoms_Å": "Pb 0.000 0.000 0.000; C 2.840 -1.103 -1.127; C 2.225 0.142 -0.511; H 2.356 -1.369 -2.070; H 3.908 -0.981 -1.340; H 2.744 -1.970 -0.468; H 2.328 1.011 -1.169; H 2.723 0.415 0.426; C -1.348 2.648 1.311; C -0.034 2.172 0.719; H -1.310 3.695 1.628; H -2.170 2.561 0.594; H -1.633 2.060 2.188; H 0.254 2.770 -0.153; H 0.791 2.269 1.433"}}], "notes_on_the_results": {"remarks": ["The dimer is bridged by 2 Et."]}, "run_times": ["search over shapes, conformers and spins, with the learned potential OrbMol-v2, 2 runs (15 to 30 atoms): 63 to 576 s each on 4 vCPUs (AMD EPYC).", "PBE0-D3(BJ) relaxations and vibrations, in the DFT code (30 atoms): 1,387 s on 16 vCPUs (AMD EPYC).", "single points in four functionals, with PBE0's charges and bond orders, in the DFT code (30 atoms): 221 s on 16 vCPUs (AMD EPYC).", "PBE0-D3(BJ) relaxations and vibrations, in the DFT code (15 atoms): 368 s on 8 vCPUs (AMD EPYC).", "single points in four functionals, with PBE0's charges and bond orders, in the DFT code (15 atoms): 220 s on 8 vCPUs (AMD EPYC).", "PBE0 single points without and with spin–orbit coupling, in the DFT code (30 atoms): 29 s on 16 vCPUs (AMD EPYC).", "CCSD(T) in a triple-zeta basis, and MP2 in a quadruple-zeta one, in the DFT code (30 atoms): 58 s on one H200.", "PBE0 single points without and with spin–orbit coupling, in the DFT code (15 atoms): 19 s on 4 vCPUs (AMD EPYC).", "CCSD(T) in a triple-zeta basis, and MP2 in a quadruple-zeta one, in the DFT code (15 atoms): 97 s on 16 vCPUs (AMD EPYC)."]}